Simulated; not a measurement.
{"formula": "ScAuSi", "space_group": "P-6m2", "property": "Seebeck coefficient against doping and temperature", "of": {"carriers": "electrons"}, "method": {"name": "Boltzmann equation at a constant relaxation time, on r²SCAN's bands with spin–orbit coupling", "program": "The DFT code and BoltzTraP2 26.3.1", "known_error": "In our tests on six undoped semimetals at 300 K, it had the wrong sign in four, and missed the measured coefficients by 9 to 177 μV/K. In later tests with the DFT code on ScAs and WSi₂, whose bands overlap by over 1 eV, it had the right signs, and missed their small coefficients by up to 7 μV/K. Our only test on a doped crystal whose bands overlap by over 0.1 eV in r²SCAN was Cu₃SbSe₄, which is really a semiconductor, and there it missed measured coefficients by up to 340 μV/K."}, "notes": ["BoltzTraP2 interpolated the bands from 537 k-points that symmetry leaves distinct, and misses further points near the edges by about 2 meV.", "Each mass is that of one parabolic band with as many electrons and the same conductivity or Seebeck coefficient. Those are of the electrons alone, and count the undoped crystal's own among them.", "The values without an axis are for grains of all orientations side by side.", "While one sign of carrier conducts, the coefficient depends on how the relaxation time changes with energy, and not on its length. The second set of values has scattering in proportion to the density of states, which in doped crystals missed measurements by more, nearly always falling short, and sometimes had the wrong sign. Among undoped semimetals it had the measured sign in CoSi, NbP, NbAs, TaAs and ScAs, but on r²SCAN's bands not in Fe₂VAl.", "Doping only moves the Fermi level in the static crystal's bands, which is crude at 10²¹ per cm³. Phonon drag and polarons are left out, and whether the crystal can be so doped or so heated isn't calculated."], "caution": "Some of these results are doubtful; see the notes after them.", "values": {"net_doping_per_cm3": [1e+18, 1e+19, 1e+20, 1e+21], "seebeck_coefficient_microvolt_per_K": {"300 K": [-4, -4, -7, -28], "600 K": [0, 0, -4, -29], "900 K": [10, 10, 7, -18]}, "seebeck_coefficient_with_scattering_by_density_of_states_microvolt_per_K": {"300 K": [59, 59, 62, 100], "600 K": [89, 89, 94, 120], "900 K": [71, 72, 77, 113]}, "seebeck_coefficient_by_axis_microvolt_per_K": {"a": {"300 K": [8, 7, 5, -14], "600 K": [17, 16, 14, -6], "900 K": [27, 27, 25, 8]}, "c": {"300 K": [-41, -41, -44, -58], "600 K": [-65, -66, -70, -85], "900 K": [-63, -64, -70, -94]}}, "conductivity_over_relaxation_time_1e18_per_ohm_m_s": {"300 K": [42, 42, 42, 49], "600 K": [45, 45, 45, 49], "900 K": [51, 51, 50, 51]}, "conductivity_over_relaxation_time_by_axis_1e18_per_ohm_m_s": {"a": {"300 K": [49, 49, 48, 49], "600 K": [54, 54, 54, 52], "900 K": [62, 62, 61, 57]}, "c": {"300 K": [29, 29, 31, 48], "600 K": [27, 28, 29, 43], "900 K": [28, 28, 29, 39]}}, "undoped_seebeck_coefficient_microvolt_per_K": {"300 K": -3, "600 K": 0, "900 K": 10}, "undoped_seebeck_coefficient_with_scattering_by_density_of_states_microvolt_per_K": {"300 K": 59, "600 K": 89, "900 K": 71}, "undoped_seebeck_coefficient_by_axis_microvolt_per_K": {"a": {"300 K": 8, "600 K": 17, "900 K": 27}, "c": {"300 K": -41, "600 K": -65, "900 K": -63}}, "undoped_conductivity_over_relaxation_time_1e18_per_ohm_m_s": {"300 K": 42, "600 K": 45, "900 K": 51}, "undoped_conductivity_over_relaxation_time_by_axis_1e18_per_ohm_m_s": {"a": {"300 K": 49, "600 K": 54, "900 K": 62}, "c": {"300 K": 29, "600 K": 27, "900 K": 28}}, "undoped_carriers_of_each_sign_per_cm3": {"300 K": 3.1e+20, "600 K": 3.7e+20, "900 K": 4.7e+20}, "fermi_level_above_the_conduction_band_bottom_eV": {"300 K": [0.14, 0.14, 0.15, 0.22], "600 K": [0.09, 0.09, 0.1, 0.18], "900 K": [0.03, 0.04, 0.05, 0.13]}, "conductivity_mass_in_electron_masses": {"300 K": [0.91, 0.92, 0.97, 1.4], "600 K": [1.3, 1.3, 1.4, 1.8], "900 K": [1.9, 1.9, 1.9, 2.2]}, "seebeck_mass_in_electron_masses": {"300 K": [1.5, 1.5, 1.7, 3.5], "600 K": [2.4, 2.4, 2.5, 3.3], "900 K": [2.9, 2.9, 3.0, 3.3]}, "highest_power_factor_over_relaxation_time_1e10_W_per_m_K2_s": {"300 K": 3.9, "600 K": 4.1, "900 K": 1.6}, "doping_at_that_power_factor_per_cm3": {"300 K": 1e+21, "600 K": 1e+21, "900 K": 1e+21}, "seebeck_coefficient_at_that_power_factor_microvolt_per_K": {"300 K": -28, "600 K": -29, "900 K": -18}, "overlap_of_these_bands_eV": 0.52}, "structure": {"cell": {"a": 4.222, "c": 6.87}, "sites": [["Sc", "1a", 0, 0, 0], ["Sc", "1b", 0, 0, 0.5], ["Au", "2h", "1/3", "2/3", 0.2146], ["Si", "2i", "2/3", "1/3", 0.296]], "relaxed_in": "r²SCAN", "starting_structure": "a measured one from the Crystallography Open Database"}, "ground_state": {"method": "r²SCAN", "program": "dft", "energy_above_hull_meV_per_atom": 0, "magnetic_order": "none"}, "notes_on_the_results": {"notes": ["The undoped crystal's own electrons and holes change the coefficient by 10 μV/K or more up to 10²¹ per cm³ at 300 K, up to 10²¹ at 600 K and up to 10²¹ at 900 K, and the second set's often at heavier doping and lower temperature too. Those values, of which some even have their sign reversed, hang on the overlap, and on giving electrons and holes the same relaxation time. r²SCAN can close a real gap. HSE06 gives these bands no gap.", "The bands have an overlap of 0.52 eV, against an overlap of 0.52 eV without spin–orbit coupling. A narrow gap or an overlap can change much with the method, and these results with it.", "Within 0.3 eV of their bottom, the conduction bands have minima at H (2 valleys, with one spin), at H (2 valleys, with one spin, 0.03 eV higher), at a point near k = (0.5, 0, 0.28) (6 valleys, with one spin, 0.21 eV higher), at a point near k = (0.18, 0.17, 0) (6 valleys, with one spin, 0.22 eV higher) and further off at other points. Here k is in the reciprocal axes of the conventional cell. Valleys with a barrier of under 15 meV between them count as one. Where the coupling parts the spins, a valley that is named for a point may lie beside it.", "If the real crystal has a gap, even HSE06 may leave it too narrow or closed, since the structure was relaxed without one, which can move the bonds that set it.", "The undoped values hang on the overlap, and the coefficient above all on the assumption that electrons and holes have the same relaxation time. At 300 K the two sets disagree even in its sign, so the bands alone don't settle it.", "The highest power factor is sought among the dopings of 10¹⁷ to 10²¹ per cm³ that give the coefficient the carriers' own sign, and leave the Fermi level within 0.5 eV of the overlap. At 300, 600 and 900 K it is still rising at one of those limits. At 300, 600 and 900 K its coefficient is under 100 μV/K in size, so the carriers' own conduction of heat would leave a poor thermoelectric.", "The remaining notes are on the crystal's structure and ground state.", "Spin–orbit coupling takes the ground state's density of states at the Fermi level from 0.12 to 0.15 per eV per atom."]}, "run_times": {"this_property": ["r²SCAN+SOC single point with band energies, 4 runs (6 atoms, 600 k-points): from 16 s (bands at 48 k-points) to 35 s (bands at 237 k-points) on 16 vCPUs (AMD EPYC), summing to 99 s.", "BoltzTraP2, band interpolation and Boltzmann transport (6 atoms, 20 bands, 537 irreducible k-points): 48 s on 4 vCPUs (Intel Xeon).", "BoltzTraP2, band interpolation and search for valleys (6 atoms, 20 bands, 537 irreducible k-points): 30 s on 4 vCPUs (Intel Xeon).", "Together these used 32 vCPU-minutes."]}}